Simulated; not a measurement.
{"formula": "YAlGe", "space_group": "Cmcm", "property": "electron–phonon coupling and superconductivity", "method": {"name": "Harmonic phonons and their coupling to the electrons by linear response in r²SCAN, without spin–orbit coupling, and then the isotropic Eliashberg equations, with an assumed μ* of 0.13, the conventional value (arXiv:cond-mat/9604124), which we take at the phonons' root mean square energy", "program": "dft", "known_error": "In our tests on 39 superconductors it gave 0.3 to 5.5 times the measured transition temperature, and typically 1.3 times, on 20 its λ was typically 1.5 times the value inferred from experiment, and a few metals that hardly superconduct, or don't, got transitions of up to 12 K."}, "notes": ["The mesh of phonons stands for a supercell 12 Å wide. The electrons' smearing of 0.4 eV, with which the phonons were calculated, can hide a weak charge-density wave. For the sums over the Fermi surface, the phonons and their coupling were interpolated onto a much denser mesh.", "With an eighth of the points on the mesh for the Fermi surface, λ comes out within 1%. The full mesh's density of states is within 3% of the converged one. The phonons' own mesh wasn't refined. At q = (0, 0, 0.5), q = (0, 1, 0.5) and q = (0.5, 0.5, 0) in the reciprocal axes of the cell that is given, where a distortion would double the primitive cell, the phonons are merely interpolated, so an instability there could be missed.", "A transition temperature of zero means that none was found down to 0.1 K."], "caution": "The crystal's structure or ground state is in some doubt; see the notes after the results.", "structure": {"cell": {"a": 4.032, "b": 10.476, "c": 5.758}, "sites": [["Y", "4c", 0, 0.3101, 0.25], ["Al", "4a", 0, 0, 0], ["Ge", "4c", 0, 0.6049, 0.25]], "relaxed_in": "r²SCAN", "starting_structure": "a measured one from the Crystallography Open Database"}, "values": {"electron_phonon_coupling_lambda": 0.29, "lambda_by_the_element_that_moves": {"Y": 0.11, "Al": 0.09, "Ge": 0.1}, "three_lowest_branches_share_of_lambda_percent": 19, "most_strongly_coupled_share_of_the_zone_that_gives_half_of_lambda_percent": 41, "superconducting_temperature_K": 0.0, "superconducting_temperature_at_other_mu_star_K": {"0.10": 0, "0.16": 0}, "superconducting_temperature_anisotropic_K": 0.0, "sommerfeld_coefficient_with_phonon_enhancement_mJ_per_K2_per_mol_of_formula_units": 2.5, "states_of_both_spins_at_fermi_level_per_eV_per_atom": 0.28, "plasma_energy_eV": 4.2, "root_mean_square_fermi_speed_1e6_m_per_s": 0.7, "coupling_weighted_logarithmic_mean_phonon_energy_meV": 20, "coupling_weighted_root_mean_square_phonon_energy_meV": 22, "lambda_times_mean_square_phonon_energy_meV2": 140, "phonon_energy_below_which_half_of_lambda_lies_meV": 20, "highest_phonon_energy_meV": 38}, "ground_state": {"method": "r²SCAN", "program": "dft", "energy_above_hull_meV_per_atom": 0, "magnetic_order": "none"}, "notes_on_the_results": {"notes": ["The remaining notes are on the crystal's structure and ground state.", "Learned potentials relaxed some other structures of this formula and put them higher, and DFT didn't calculate them, so one may still be lower."]}, "run_times": {"this_property": ["r²SCAN single point, 2 runs (6 atoms): 3 s (80 k-points) and 11 s (756 k-points) on 4 vCPUs.", "r²SCAN relaxation (6 atoms, 320 k-points, 4 steps): 10 s on 4 vCPUs (Intel Xeon 6975P-C).", "r²SCAN DFPT electron–phonon coupling with its ground state, Boltzmann resistivity and Eliashberg equations (6 atoms, 324 k-points, 12-point q-mesh, 6,144-point fine k- and q-mesh): 22 min on 60 vCPUs (Intel Xeon).", "Together these used 22 vCPU-hours."]}}